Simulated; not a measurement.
{"formula": "Pt4SeS3", "space_group": "P-4m2", "property": "lattice thermal conductivity", "of": {"temperature_K": 600}, "method": {"name": "the phonons' Boltzmann equation with three-phonon, four-phonon and isotope scattering, and wave-like tunnelling between branches, on forces from r²SCAN", "program": "The DFT code, phono3py 4.13 and FourPhonon 1.3, with our own scripts for the force constants", "known_error": "In our test of r²SCAN near 300 K on 44 crystals that are bonded in three dimensions, it lay typically 13% above single crystals' measured values and 50% above polycrystals', and one in ten was off by a factor of 2."}, "notes": ["Se and S are ordered here on sites with like surroundings, over which a real sample may mix them at random. The conductivity is the ordered model's. Scattering by disorder is left out, so the disordered alloy's may be several times lower, above all where it mixes unlike masses.", "The conductivity is a mean over directions, for the perfect lattice as it is at 0 K, whether or not that survives to this temperature.", "The force constants were fitted to the forces in 140 randomly displaced supercells, with Born charges found by perturbation theory with r²SCAN.", "The strongest bonds set the cubic forces' share, which says little of a loosely held atom.", "The carriers' medians are weighted by the heat that each mode carries, and that of the free path needn't be the product of the other two. These medians follow whichever modes still carry the heat, so more scattering can raise them.", "Branches are counted from the lowest at each wavevector.", "The phonons' mesh has 1,445 wavevectors, and a listed mode's share of the heat is that of all its equivalent wavevectors together. The modes nearest Γ also stand for the longer waves that the mesh misses, so their shares, and those of the lowest frequencies, depend on the mesh.", "Tunnelling between branches is in the conductivity, and is left out of the shares of the heat and of the medians.", "The grains' walls are taken to scatter every phonon. The values by axis within one grain include tunnelling.", "An element's sites are numbered in the order in which the structure lists them.", "Wavevectors q are in the reciprocal axes of the conventional cell.", "The values leave out spin–orbit coupling."], "values": {"conductivity_W_per_m_K": 20, "conductivity_by_axis_W_per_m_K": {"a": 22, "b": 22, "c": 16}, "isotopically_pure_conductivity_W_per_m_K": 20, "conductivity_in_100_nm_grains_W_per_m_K": 11, "conductivity_by_axis_within_one_100_nm_grain_W_per_m_K": {"a": 12, "b": 12, "c": 8.4}, "frequency_below_which_heat_is_carried_in_100_nm_grains_cm-1": {"50%": 73, "90%": 137}, "percent_of_heat_by_the_lowest_three_branches_in_100_nm_grains": 43, "lattice_thermal_diffusivity_mm2_per_s": 9.7, "isochoric_heat_capacity_MJ_per_m3_K": 2.07, "heat_carriers": {"median_free_path_nm": 68, "median_speed_km_per_s": 2.3, "median_lifetime_ps": 28, "percent_of_heat_capacity_that_carries_half_the_heat": 3.5}, "frequency_below_which_heat_is_carried_cm-1": {"50%": 57, "90%": 122}, "percent_of_heat_by_frequency_cm-1": {"0 to 20": 8, "20 to 40": 24, "40 to 60": 20, "60 to 80": 16, "80 to 100": 12, "100 to 120": 8, "120 to 140": 5, "140 to 160": 4, "over 160": 3}, "percent_of_heat_by_branch": {"1": 21, "2": 18, "3": 17, "4": 15, "5": 10, "6": 5, "7 to 24": 15}, "modes_that_carry_the_most_heat": [{"branch": 3, "at": "q = (1/17, 0, 0)", "equivalent_wavevectors": 4, "frequency_cm-1": 24, "speed_km_per_s": 4.3, "lifetime_ps": 160, "percent_of_heat": 2.0}, {"branch": 4, "at": "q = (1/17, 0, 1/5)", "equivalent_wavevectors": 8, "frequency_cm-1": 36, "speed_km_per_s": 4.6, "lifetime_ps": 74, "percent_of_heat": 1.8}, {"branch": 2, "at": "q = (1/17, 0, 1/5)", "equivalent_wavevectors": 8, "frequency_cm-1": 19, "speed_km_per_s": 2.5, "lifetime_ps": 200, "percent_of_heat": 1.5}, {"branch": 2, "at": "q = (1/17, 0, 0)", "equivalent_wavevectors": 4, "frequency_cm-1": 10, "speed_km_per_s": 1.9, "lifetime_ps": 520, "percent_of_heat": 1.2}, {"branch": 3, "at": "q = (1/17, 1/17, 0)", "equivalent_wavevectors": 4, "frequency_cm-1": 29, "speed_km_per_s": 3.6, "lifetime_ps": 160, "percent_of_heat": 1.2}, {"branch": 1, "at": "q = (1/17, 0, 1/5)", "equivalent_wavevectors": 8, "frequency_cm-1": 11, "speed_km_per_s": 1.6, "lifetime_ps": 370, "percent_of_heat": 1.1}, {"branch": 1, "at": "q = (2/17, 1/17, 1/5)", "equivalent_wavevectors": 16, "frequency_cm-1": 24, "speed_km_per_s": 2.2, "lifetime_ps": 120, "percent_of_heat": 1.0}, {"branch": 3, "at": "q = (0, 0, 1/5)", "equivalent_wavevectors": 2, "frequency_cm-1": 29, "speed_km_per_s": 5.4, "lifetime_ps": 110, "percent_of_heat": 1.0}], "heat_capacity_weighted_anharmonic_linewidth_percent_of_frequency": 0.66, "cubic_forces_at_classical_thermal_displacements_percent_of_harmonic": 19, "four_phonon_percent_of_heat_carrying_phonons_scattering": 14, "tunnelling_percent_of_conductivity": 1}, "structure": {"cell": {"a": 3.536, "c": 12.395}, "sites": [["Pt", "2g", 0, 0.5, 0.1331], ["Pt", "2g", 0, 0.5, 0.6221], ["Se", "1a", 0, 0, 0], ["S", "1d", 0, 0, 0.5], ["S", "2e", 0, 0, 0.2556]], "relaxed_in": "r²SCAN", "starting_structure": "a calculated one from the Materials Project"}, "ground_state": {"method": "r²SCAN", "program": "dft", "energy_above_hull_meV_per_atom": 14, "magnetic_order": "none"}, "notes_on_the_results": {"notes": ["The conductivity would be 19% higher without four-phonon scattering, and 4% lower in the relaxation-time approximation.", "Our own correction for the longest sound waves, which phono3py's mesh samples poorly, gives 6% of the conductivity.", "By the fitted force constants, the lowest optical mode at Γ is 32 cm⁻¹, moving the atoms mostly perpendicular to c, with 74% of its kinetic energy on Pt (38% on Pt2 and 35% on Pt1), 15% on S and 12% on Se; and the lowest mode of the waves that double the cell, at Z, is 20 cm⁻¹, moving the atoms mostly perpendicular to c, with 74% of its kinetic energy on Pt (62% on Pt1 and 11% on Pt2) and 19% on Se. Under 40 cm⁻¹ the fit can be off by tens of cm⁻¹, and can hide a weak instability. A mode can be low because its atoms are heavy, so these shares needn't show which atom is held most loosely.", "A separate calculation of its harmonic spectrum, by frozen waves, found no imaginary mode at its own wavevectors.", "The remaining notes are on the crystal's structure and ground state.", "At its size, the gap in r²SCAN is typically 20 to 40% too narrow, by our tests, and can be under half the real one."]}, "run_times": {"this_property": ["Drawing of randomly displaced supercells: 1 s on 4 vCPUs (AMD EPYC).", "r²SCAN single point, 90 runs: from 6 s (40 atoms, 10 k-points) to 25 s (40 atoms, 28 k-points) on 16 vCPUs (AMD EPYC), summing to 18 min.", "r²SCAN single point, 54 runs: from 21 s (24 atoms, 16 k-points) to 37 s (40 atoms, 2×2×2 k-mesh) on 4 vCPUs (AMD EPYC), summing to 24 min.", "r²SCAN DFPT permittivity and Born charges with their ground state (8 atoms, 256 k-points, 1,280-point k-mesh for the density and further k-points of its own for the field's response): 47 s on 16 vCPUs (AMD EPYC).", "phono3py and FourPhonon, phonon Boltzmann transport with three-phonon scattering and randomly sampled four-phonon processes, after a fit of force constants to given forces (8 atoms, 1,445 three-phonon q-points): 5.6 min on 16 vCPUs (AMD EPYC).", "Together these used 8.1 vCPU-hours."]}}